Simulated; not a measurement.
{"formula": "ZnSeO4", "space_group": "Cmcm", "property": "infrared spectrum", "method": {"name": "r²SCAN, from the harmonic vibrations at Γ and the Born charges", "program": "dft", "known_error": "In our tests of r²SCAN on 200 measured infrared and Raman lines of 41 crystals, half of the frequencies were within 1.6% and nine in ten within 7%, soft ones worst, but no intensity was compared with a measurement."}, "notes": ["By symmetry, the optical modes are 5Ag + 4B1g + 2B2g + 4B3g, seen in Raman spectra alone; 5B1u + 6B2u + 4B3u, seen in infrared spectra alone; and 3Au, seen in neither.", "Only a few kinds of bond are examined in naming a mode's motion, so it may also stretch others.", "The lines are at their harmonic, transverse frequencies. Stability away from Γ wasn't calculated. Intensities are areas, averaged over directions and for a mole of the formula as it's written. A relative one has the largest as 100, and is null where symmetry forbids the line. Brackets give the direction of the field that is absorbed. Only the main shares of the kinetic energy are given.", "The remaining notes are on the crystal's structure and ground state.", "The gap in r²SCAN is typically 20 to 30% too narrow, by our tests."], "values": {"infrared_active_lines": 15, "strongest_line_cm-1": 765, "its_intensity_km_per_mol": 788, "total_intensity_km_per_mol": 2907, "highest_polar_longitudinal_frequency_cm-1": 952, "lines": [{"frequency_cm-1": 89, "symmetry": "Au", "relative_intensity": null, "raman_active": false, "kinetic_energy": "Zn 97%"}, {"frequency_cm-1": 118, "symmetry": "B3u (∥ a)", "relative_intensity": 22, "raman_active": false, "kinetic_energy": "O 52%, Zn 44%"}, {"frequency_cm-1": 121, "symmetry": "B3g", "relative_intensity": null, "raman_active": true, "kinetic_energy": "Se 57%, O 43%", "motion": "shifts SeO₄ groups"}, {"frequency_cm-1": 127, "symmetry": "B1u (∥ c)", "relative_intensity": 7, "raman_active": false, "kinetic_energy": "Zn 70%, Se 21%"}, {"frequency_cm-1": 139, "symmetry": "B1u (∥ c)", "relative_intensity": 2, "raman_active": false, "kinetic_energy": "Zn 71%, O 28%"}, {"frequency_cm-1": 146, "symmetry": "B1g", "relative_intensity": null, "raman_active": true, "kinetic_energy": "O 60%, Se 40%", "motion": "shifts SeO₄ groups"}, {"frequency_cm-1": 166, "symmetry": "Ag", "relative_intensity": null, "raman_active": true, "kinetic_energy": "Se 59%, O 41%", "motion": "shifts SeO₄ groups"}, {"frequency_cm-1": 184, "symmetry": "Au", "relative_intensity": null, "raman_active": false, "kinetic_energy": "O 97%", "motion": "turns SeO₄ groups"}, {"frequency_cm-1": 188, "symmetry": "B3u (∥ a)", "relative_intensity": 15, "raman_active": false, "kinetic_energy": "O 78%, Zn 20%", "motion": "turns SeO₄ groups"}, {"frequency_cm-1": 190, "symmetry": "B1g", "relative_intensity": null, "raman_active": true, "kinetic_energy": "O 77%, Se 23%", "motion": "turns SeO₄ groups"}, {"frequency_cm-1": 194, "symmetry": "B2u (∥ b)", "relative_intensity": 9, "raman_active": false, "kinetic_energy": "Zn 90%"}, {"frequency_cm-1": 256, "symmetry": "B2u (∥ b)", "relative_intensity": 7, "raman_active": false, "kinetic_energy": "Zn 70%, Se 16%"}, {"frequency_cm-1": 257, "symmetry": "B2g", "relative_intensity": null, "raman_active": true, "kinetic_energy": "O 100%", "motion": "turns SeO₄ groups"}, {"frequency_cm-1": 321, "symmetry": "B1u (∥ c)", "relative_intensity": 15, "raman_active": false, "kinetic_energy": "O 78%, Zn 22%", "motion": "turns SeO₄ groups"}, {"frequency_cm-1": 324, "symmetry": "B3g", "relative_intensity": null, "raman_active": true, "kinetic_energy": "O 90%", "motion": "turns SeO₄ groups"}, {"frequency_cm-1": 345, "symmetry": "Ag", "relative_intensity": null, "raman_active": true, "kinetic_energy": "O 99%", "motion": "bends SeO₄ groups"}, {"frequency_cm-1": 360, "symmetry": "B3u (∥ a)", "relative_intensity": 9, "raman_active": false, "kinetic_energy": "O 61%, Se 35%", "motion": "bends SeO₄ groups"}, {"frequency_cm-1": 376, "symmetry": "B2g", "relative_intensity": null, "raman_active": true, "kinetic_energy": "O 100%", "motion": "bends SeO₄ groups"}, {"frequency_cm-1": 381, "symmetry": "B2u (∥ b)", "relative_intensity": 2, "raman_active": false, "kinetic_energy": "O 76%, Se 19%", "motion": "bends SeO₄ groups"}, {"frequency_cm-1": 387, "symmetry": "Au", "relative_intensity": null, "raman_active": false, "kinetic_energy": "O 100%", "motion": "bends SeO₄ groups"}, {"frequency_cm-1": 395, "symmetry": "B1g", "relative_intensity": null, "raman_active": true, "kinetic_energy": "O 83%, Se 17%", "motion": "bends SeO₄ groups"}, {"frequency_cm-1": 411, "symmetry": "B2u (∥ b)", "relative_intensity": 30, "raman_active": false, "kinetic_energy": "O 89%", "motion": "bends SeO₄ groups"}, {"frequency_cm-1": 412, "symmetry": "Ag", "relative_intensity": null, "raman_active": true, "kinetic_energy": "O 81%, Se 19%", "motion": "bends SeO₄ groups"}, {"frequency_cm-1": 468, "symmetry": "B1u (∥ c)", "relative_intensity": 25, "raman_active": false, "kinetic_energy": "O 73%, Se 21%", "motion": "bends SeO₄ groups"}, {"frequency_cm-1": 497, "symmetry": "B3g", "relative_intensity": null, "raman_active": true, "kinetic_energy": "O 89%", "motion": "bends SeO₄ groups"}, {"frequency_cm-1": 750, "symmetry": "B1g", "relative_intensity": null, "raman_active": true, "kinetic_energy": "O 80%, Se 20%", "motion": "stretches Se–O antisymmetrically"}, {"frequency_cm-1": 765, "symmetry": "B3u (∥ a)", "relative_intensity": 100, "raman_active": false, "kinetic_energy": "O 78%, Se 22%", "motion": "stretches Se–O antisymmetrically"}, {"frequency_cm-1": 792, "symmetry": "Ag", "relative_intensity": null, "raman_active": true, "kinetic_energy": "O 85%, Se 15%", "motion": "stretches Se–O"}, {"frequency_cm-1": 802, "symmetry": "B2u (∥ b)", "relative_intensity": 33, "raman_active": false, "kinetic_energy": "O 90%", "motion": "stretches Se–O"}, {"frequency_cm-1": 875, "symmetry": "Ag", "relative_intensity": null, "raman_active": true, "kinetic_energy": "O 94%", "motion": "stretches Se–O"}, {"frequency_cm-1": 888, "symmetry": "B2u (∥ b)", "relative_intensity": 44, "raman_active": false, "kinetic_energy": "O 91%", "motion": "stretches Se–O"}, {"frequency_cm-1": 902, "symmetry": "B1u (∥ c)", "relative_intensity": 49, "raman_active": false, "kinetic_energy": "O 81%, Se 19%", "motion": "stretches Se–O antisymmetrically"}, {"frequency_cm-1": 926, "symmetry": "B3g", "relative_intensity": null, "raman_active": true, "kinetic_energy": "O 78%, Se 22%", "motion": "stretches Se–O antisymmetrically"}]}, "structure": {"cell": {"a": 5.482, "b": 8.143, "c": 6.526}, "sites": [["Zn", "4a", 0, 0, 0], ["Se", "4c", 0, 0.3509, 0.25], ["O", "8f", 0, 0.2437, 0.0391], ["O", "8g", 0.2456, 0.4723, 0.25]], "relaxed_in": "r²SCAN", "starting_structure": "a calculated one from the Open Quantum Materials Database"}, "ground_state": {"method": "r²SCAN", "program": "dft", "energy_above_hull_meV_per_atom": 0, "magnetic_order": "none"}, "notes_on_the_results": {"notes": ["The Born charges, as means over directions and each element's atoms, are 2.60 for Zn, 3.61 for Se and −1.55 for O. A line's dipole needn't follow from the mean Born charges, since their principal values run from −2.74 to −0.95 for O."]}, "run_times": {"this_property": ["r²SCAN DFPT Γ-point phonons, permittivity and Born charges with their ground state (12 atoms, 60 k-points, further k-points of its own for the field's response): 23 s on 16 vCPUs (AMD EPYC)."]}}